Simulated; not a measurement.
{"material": "amorphous Al₁O₁.₀₉N₀.₂₇ on 4H-SiC", "family": "amorphous insulators on GaN and silicon carbide", "design": {"channel": "4H-SiC", "host": "Al", "guest": "Al", "share": 0.4, "nitrogen": 0.2}, "what": "one periodic stack of amorphous Al₁O₁.₀₉N₀.₂₇ and 4H-SiC(0001), with two interfaces", "formula": "Al50C120H24N16O63Si120", "method": "Quenched from the melt with the learned potential PET-MAD, and partly relaxed in r²SCAN with the channel's inner planes held. The barriers use this stack's line-up, HSE06 edges for the channel, and dielectric-dependent PBE0 edges for the vibrating glass. The channel is two mirrored halves, whose backs are capped with hydrogen and face each other across a gap.", "check_against_measurements": {"summary": "Barriers for holes were compared with 18 photoemission values from three groups, mostly of simple oxides on GaN. A change of insulator within one group's values was 0.63 eV off, against 1.03 eV for predicting no change, but among the metal oxides alone it was hardly better than predicting no change. Barriers for electrons failed the same check (1.6 eV off, no better than no change), and oxynitrides, the interface's own dipole and the other properties are unchecked.", "properties": {"barrier for holes": {"bar": "missed, with an error in a change of 0.63 eV, where 0.5 was allowed and predicting no change gives 1.03", "least_change_taken_as_resolved": "0.65 eV"}}, "failed": {"barrier for electrons": "an error in a change of 1.63 eV, against a bar of 0.50 and 1.60 for predicting no change"}}, "known_limit": "Against 12 measured cases on GaN and SiC, ten of this method's conduction edges were within about 0.8 eV, as often high as low. MgO's was about 3 eV too low, and that of an oxide of Al and Ti 1.5 eV too high. So a change in the barrier for electrons between insulators was no better than predicting none.", "caveats": ["By our own rule, a cell is partly crystallised if its cations' strongest Bragg peak is over half a perfect crystal's. Glassy ones have 0.15 to 0.4 of it, and some lie between.", "The hybrid's gaps of these glasses can miss those of real films by about 2 eV either way. Silica's is 9.9 eV against a measured 8.9 (Afanas'ev and Stesmans, 2000), and MgO's barriers on GaN are 2.3 eV for holes and 0.1 for electrons, against a measured 1.2 and 2.8 (Supardan and colleagues, 2019)."], "against_photoemission": "This very pair wasn't compared. In the check's Al₂O₃ on 4H-SiC, the insulator's conduction edge over the channel's valence edge is 0.82 eV below one group's measured value, and the barrier for holes is 0.71 eV above one group's measured value. Nitrogen moves the valence edge, and this design may miss by another amount.", "quench_ps": 13.8, "partly_crystallised": false, "strongest_bragg_peak_of_the_cations": 0.341, "barriers_ev": {"electrons": 0.397, "holes": 2.395}, "r2scan_gap_at_one_k_point_ev": 2.358, "largest_force_left_ev_angstrom": 0.096, "structure_from_learned_potential": {"lattice_angstrom": [[9.228, 5.328, 0.0], [-9.228, 5.328, 0.0], [0.0, 0.0, 44.49]], "sites_fractional": [["Si", 0.0051, 0.5041, 0.6169], ["Si", 0.1724, 0.8353, 0.6149], ["Si", 0.999, 0.008, 0.616], ["Si", 0.1678, 0.3376, 0.6162], ["Si", 0.3368, 0.67, 0.6135], ["Si", 0.3248, 0.1605, 0.6168], ["Si", 0.5017, 0.5045, 0.6163], ["Si", 0.6712, 0.8417, 0.6154], ["Si", 0.4993, 0.0081, 0.6168], ["Si", 0.6612, 0.3354, 0.618], ["Si", 0.8411, 0.6785, 0.6197], ["Si", 0.8348, 0.177, 0.6159], ["C", 0.168, 0.6679, 0.601], ["C", 0.3345, 0.0016, 0.6008], ["C", 0.1657, 0.1705, 0.6018], ["C", 0.3358, 0.5031, 0.6012], ["C", 0.5028, 0.8407, 0.6022], ["C", 0.496, 0.3338, 0.6034], ["C", 0.6719, 0.6726, 0.6029], ["C", 0.8338, 0.0075, 0.6015], ["C", 0.6655, 0.1725, 0.6023], ["C", 0.834, 0.5048, 0.6055], ["C", 0.0046, 0.8401, 0.603], ["C", 0.0019, 0.3391, 0.6014], ["Si", 0.1665, 0.6663, 0.5589], ["Si", 0.3337, 0.0003, 0.5591], ["Si", 0.1664, 0.1671, 0.5596], ["Si", 0.3336, 0.5, 0.5591], ["Si", 0.5007, 0.8351, 0.5594], ["Si", 0.4991, 0.3331, 0.5601], ["Si", 0.6681, 0.6677, 0.56], ["Si", 0.8334, 0.0013, 0.5593], ["Si", 0.6662, 0.1678, 0.5597], ["Si", 0.8331, 0.5008, 0.5608], ["Si", 0.0005, 0.8345, 0.56], ["Si", 0.0002, 0.3343, 0.5594], ["C", 0.1667, 0.5, 0.5453], ["C", 0.3333, 0.8333, 0.5453], ["C", 0.1667, 1.0, 0.5453], ["C", 0.3333, 0.3333, 0.5453], ["C", 0.5, 0.6667, 0.5453], ["C", 0.5, 0.1667, 0.5453], ["C", 0.6667, 0.5, 0.5453], ["C", 0.8333, 0.8333, 0.5453], ["C", 0.6667, 1.0, 0.5453], ["C", 0.8333, 0.3333, 0.5453], ["C", 0.0, 0.6667, 0.5453], ["C", 0.0, 0.1667, 0.5453], ["Si", 0.1667, 0.5, 0.5028], ["Si", 0.3333, 0.8333, 0.5028], ["Si", 0.1667, 1.0, 0.5028], ["Si", 0.3333, 0.3333, 0.5028], ["Si", 0.5, 0.6667, 0.5028], ["Si", 0.5, 0.1667, 0.5028], ["Si", 0.6667, 0.5, 0.5028], ["Si", 0.8333, 0.8333, 0.5028], ["Si", 0.6667, 1.0, 0.5028], ["Si", 0.8333, 0.3333, 0.5028], ["Si", 0.0, 0.6667, 0.5028], ["Si", 0.0, 0.1667, 0.5028], ["C", 0.1667, 0.6667, 0.4886], ["C", 0.3333, 0.0, 0.4886], ["C", 0.1667, 0.1667, 0.4886], ["C", 0.3333, 0.5, 0.4886], ["C", 0.5, 0.8333, 0.4886], ["C", 0.5, 0.3333, 0.4886], ["C", 0.6667, 0.6667, 0.4886], ["C", 0.8333, 0.0, 0.4886], ["C", 0.6667, 0.1667, 0.4886], ["C", 0.8333, 0.5, 0.4886], ["C", 0.0, 0.8333, 0.4886], ["C", 0.0, 0.3333, 0.4886], ["Si", 0.1667, 0.6667, 0.4462], ["Si", 0.3333, 0.0, 0.4462], ["Si", 0.1667, 0.1667, 0.4462], ["Si", 0.3333, 0.5, 0.4462], ["Si", 0.5, 0.8333, 0.4462], ["Si", 0.5, 0.3333, 0.4462], ["Si", 0.6667, 0.6667, 0.4462], ["Si", 0.8333, 0.0, 0.4462], ["Si", 0.6667, 0.1667, 0.4462], ["Si", 0.8333, 0.5, 0.4462], ["Si", 0.0, 0.8333, 0.4462], ["Si", 0.0, 0.3333, 0.4462], ["C", 1.0, 0.5, 0.4322], ["C", 0.1667, 0.8333, 0.4322], ["C", 0.0, 0.0, 0.4322], ["C", 0.1667, 0.3333, 0.4322], ["C", 0.3333, 0.6667, 0.4322], ["C", 0.3333, 0.1667, 0.4322], ["C", 0.5, 0.5, 0.4322], ["C", 0.6667, 0.8333, 0.4322], ["C", 0.5, 1.0, 0.4322], ["C", 0.6667, 0.3333, 0.4322], ["C", 0.8333, 0.6667, 0.4322], ["C", 0.8333, 0.1667, 0.4322], ["Si", 1.0, 0.5, 0.3896], ["Si", 0.1667, 0.8333, 0.3896], ["Si", 0.0, 0.0, 0.3896], ["Si", 0.1667, 0.3333, 0.3896], ["Si", 0.3333, 0.6667, 0.3896], ["Si", 0.3333, 0.1667, 0.3896], ["Si", 0.5, 0.5, 0.3896], ["Si", 0.6667, 0.8333, 0.3896], ["Si", 0.5, 1.0, 0.3896], ["Si", 0.6667, 0.3333, 0.3896], ["Si", 0.8333, 0.6667, 0.3896], ["Si", 0.8333, 0.1667, 0.3896], ["C", 0.1667, 0.6667, 0.3754], ["C", 0.3333, 0.0, 0.3754], ["C", 0.1667, 0.1667, 0.3754], ["C", 0.3333, 0.5, 0.3754], ["C", 0.5, 0.8333, 0.3754], ["C", 0.5, 0.3333, 0.3754], ["C", 0.6667, 0.6667, 0.3754], ["C", 0.8333, 0.0, 0.3754], ["C", 0.6667, 0.1667, 0.3754], ["C", 0.8333, 0.5, 0.3754], ["C", 0.0, 0.8333, 0.3754], ["C", 0.0, 0.3333, 0.3754], ["H", 0.1667, 0.6667, 0.3514], ["H", 0.3333, 0.0, 0.3514], ["H", 0.1667, 0.1667, 0.3514], ["H", 0.3333, 0.5, 0.3514], ["H", 0.5, 0.8333, 0.3514], ["H", 0.5, 0.3333, 0.3514], ["H", 0.6667, 0.6667, 0.3514], ["H", 0.8333, 0.0, 0.3514], ["H", 0.6667, 0.1667, 0.3514], ["H", 0.8333, 0.5, 0.3514], ["H", 0.0, 0.8333, 0.3514], ["H", 0.0, 0.3333, 0.3514], ["Si", 0.0055, 0.5074, 0.0011], ["Si", 0.1712, 0.8427, 0.9977], ["Si", 0.0059, 0.0034, 0.9989], ["Si", 0.1709, 0.3377, 0.0007], ["Si", 0.3343, 0.6682, 0.9982], ["Si", 0.3409, 0.172, 0.9977], ["Si", 0.5105, 0.5047, 0.9999], ["Si", 0.6697, 0.8346, 0.0015], ["Si", 0.5033, 0.0029, 0.0008], ["Si", 0.6707, 0.3369, 0.0022], ["Si", 0.8384, 0.6745, 0.0009], ["Si", 0.8385, 0.1698, 0.0019], ["C", 0.1719, 0.6737, 0.0131], ["C", 0.3377, 0.006, 0.0133], ["C", 0.1735, 0.172, 0.0132], ["C", 0.3396, 0.504, 0.0127], ["C", 0.5005, 0.8335, 0.014], ["C", 0.5032, 0.3362, 0.014], ["C", 0.6704, 0.6699, 0.015], ["C", 0.837, 0.0022, 0.0147], ["C", 0.6707, 0.1699, 0.0151], ["C", 0.8371, 0.5053, 0.0146], ["C", 0.0049, 0.8381, 0.0144], ["C", 0.0051, 0.3386, 0.0148], ["Si", 0.1679, 0.6685, 0.0561], ["Si", 0.3334, 0.001, 0.0561], ["Si", 0.168, 0.1673, 0.0561], ["Si", 0.3345, 0.5008, 0.0562], ["Si", 0.4994, 0.8329, 0.0565], ["Si", 0.4997, 0.3333, 0.0567], ["Si", 0.6672, 0.6672, 0.0571], ["Si", 0.8341, 0.0001, 0.0568], ["Si", 0.6671, 0.1669, 0.0572], ["Si", 0.8342, 0.5013, 0.057], ["Si", 0.0011, 0.8343, 0.0564], ["Si", 0.0009, 0.334, 0.057], ["C", 0.1667, 0.5, 0.0706], ["C", 0.3333, 0.8333, 0.0706], ["C", 0.1667, 1.0, 0.0706], ["C", 0.3333, 0.3333, 0.0706], ["C", 0.5, 0.6667, 0.0706], ["C", 0.5, 0.1667, 0.0706], ["C", 0.6667, 0.5, 0.0706], ["C", 0.8333, 0.8333, 0.0706], ["C", 0.6667, 1.0, 0.0706], ["C", 0.8333, 0.3333, 0.0706], ["C", 0.0, 0.6667, 0.0706], ["C", 0.0, 0.1667, 0.0706], ["Si", 0.1667, 0.5, 0.1132], ["Si", 0.3333, 0.8333, 0.1132], ["Si", 0.1667, 1.0, 0.1132], ["Si", 0.3333, 0.3333, 0.1132], ["Si", 0.5, 0.6667, 0.1132], ["Si", 0.5, 0.1667, 0.1132], ["Si", 0.6667, 0.5, 0.1132], ["Si", 0.8333, 0.8333, 0.1132], ["Si", 0.6667, 1.0, 0.1132], ["Si", 0.8333, 0.3333, 0.1132], ["Si", 0.0, 0.6667, 0.1132], ["Si", 0.0, 0.1667, 0.1132], ["C", 0.1667, 0.6667, 0.1274], ["C", 0.3333, 0.0, 0.1274], ["C", 0.1667, 0.1667, 0.1274], ["C", 0.3333, 0.5, 0.1274], ["C", 0.5, 0.8333, 0.1274], ["C", 0.5, 0.3333, 0.1274], ["C", 0.6667, 0.6667, 0.1274], ["C", 0.8333, 0.0, 0.1274], ["C", 0.6667, 0.1667, 0.1274], ["C", 0.8333, 0.5, 0.1274], ["C", 0.0, 0.8333, 0.1274], ["C", 0.0, 0.3333, 0.1274], ["Si", 0.1667, 0.6667, 0.1698], ["Si", 0.3333, 0.0, 0.1698], ["Si", 0.1667, 0.1667, 0.1698], ["Si", 0.3333, 0.5, 0.1698], ["Si", 0.5, 0.8333, 0.1698], ["Si", 0.5, 0.3333, 0.1698], ["Si", 0.6667, 0.6667, 0.1698], ["Si", 0.8333, 0.0, 0.1698], ["Si", 0.6667, 0.1667, 0.1698], ["Si", 0.8333, 0.5, 0.1698], ["Si", 0.0, 0.8333, 0.1698], ["Si", 0.0, 0.3333, 0.1698], ["C", 1.0, 0.5, 0.1838], ["C", 0.1667, 0.8333, 0.1838], ["C", 0.0, 0.0, 0.1838], ["C", 0.1667, 0.3333, 0.1838], ["C", 0.3333, 0.6667, 0.1838], ["C", 0.3333, 0.1667, 0.1838], ["C", 0.5, 0.5, 0.1838], ["C", 0.6667, 0.8333, 0.1838], ["C", 0.5, 1.0, 0.1838], ["C", 0.6667, 0.3333, 0.1838], ["C", 0.8333, 0.6667, 0.1838], ["C", 0.8333, 0.1667, 0.1838], ["Si", 1.0, 0.5, 0.2264], ["Si", 0.1667, 0.8333, 0.2264], ["Si", 0.0, 0.0, 0.2264], ["Si", 0.1667, 0.3333, 0.2264], ["Si", 0.3333, 0.6667, 0.2264], ["Si", 0.3333, 0.1667, 0.2264], ["Si", 0.5, 0.5, 0.2264], ["Si", 0.6667, 0.8333, 0.2264], ["Si", 0.5, 1.0, 0.2264], ["Si", 0.6667, 0.3333, 0.2264], ["Si", 0.8333, 0.6667, 0.2264], ["Si", 0.8333, 0.1667, 0.2264], ["C", 0.1667, 0.6667, 0.2406], ["C", 0.3333, 0.0, 0.2406], ["C", 0.1667, 0.1667, 0.2406], ["C", 0.3333, 0.5, 0.2406], ["C", 0.5, 0.8333, 0.2406], ["C", 0.5, 0.3333, 0.2406], ["C", 0.6667, 0.6667, 0.2406], ["C", 0.8333, 0.0, 0.2406], ["C", 0.6667, 0.1667, 0.2406], ["C", 0.8333, 0.5, 0.2406], ["C", 0.0, 0.8333, 0.2406], ["C", 0.0, 0.3333, 0.2406], ["H", 0.1667, 0.6667, 0.2646], ["H", 0.3333, 0.0, 0.2646], ["H", 0.1667, 0.1667, 0.2646], ["H", 0.3333, 0.5, 0.2646], ["H", 0.5, 0.8333, 0.2646], ["H", 0.5, 0.3333, 0.2646], ["H", 0.6667, 0.6667, 0.2646], ["H", 0.8333, 0.0, 0.2646], ["H", 0.6667, 0.1667, 0.2646], ["H", 0.8333, 0.5, 0.2646], ["H", 0.0, 0.8333, 0.2646], ["H", 0.0, 0.3333, 0.2646], ["N", 0.0047, 0.7001, 0.9116], ["O", 0.018, 0.7054, 0.7508], ["Al", 0.0081, 0.1647, 0.947], ["N", 0.0578, 0.4204, 0.8573], ["Al", 0.9617, 0.8673, 0.6779], ["Al", 0.5605, 0.2342, 0.8498], ["Al", 0.9867, 0.8366, 0.9409], ["Al", 0.5064, 0.8731, 0.7135], ["O", 0.4134, 0.6338, 0.8036], ["Al", 0.9667, 0.2416, 0.7797], ["O", 0.3497, 0.6748, 0.6512], ["N", 0.0131, 0.01, 0.9612], ["O", 0.1943, 0.8227, 0.6517], ["Al", 0.5835, 0.3512, 0.7832], ["O", 0.2312, 0.6375, 0.7581], ["O", 0.7206, 0.736, 0.7551], ["Al", 0.3701, 0.4335, 0.7851], ["N", 0.8363, 0.3487, 0.9096], ["N", 0.8329, 0.5251, 0.8546], ["O", 0.2961, 0.1195, 0.6519], ["O", 0.6789, 0.3399, 0.9646], ["N", 0.8412, 0.9763, 0.8642], ["Al", 0.8407, 0.3455, 0.95], ["Al", 0.2782, 0.4915, 0.9374], ["Al", 0.0823, 0.2938, 0.8329], ["Al", 0.7205, 0.9017, 0.7692], ["O", 0.3814, 0.5914, 0.8636], ["Al", 0.6681, 0.9936, 0.9507], ["O", 0.6639, 0.8333, 0.9641], ["O", 0.6667, 0.8422, 0.6531], ["O", 0.6615, 0.0196, 0.6974], ["O", 0.3149, 0.6454, 0.9609], ["O", 0.1627, 0.3398, 0.6522], ["Al", 0.7422, 0.042, 0.8382], ["O", 0.3082, 0.9954, 0.7512], ["O", 0.1531, 0.1966, 0.853], ["O", 0.872, 0.9262, 0.7041], ["O", 0.6579, 0.3311, 0.818], ["O", 0.6734, 0.5039, 0.9167], ["Al", 0.648, 0.4996, 0.8375], ["O", 0.8812, 0.731, 0.8055], ["O", 0.9985, 0.5525, 0.8062], ["N", 0.3125, 0.8275, 0.7036], ["O", 0.0204, 0.2063, 0.908], ["O", 0.2952, 0.8659, 0.9094], ["Al", 0.0317, 0.0711, 0.8819], ["N", 0.1882, 0.0422, 0.8969], ["Al", 0.6859, 0.6661, 0.9372], ["Al", 0.4784, 0.5179, 0.8865], ["Al", 0.0448, 0.5637, 0.768], ["O", 0.8653, 0.7071, 0.6564], ["O", 0.3863, 0.0775, 0.847], ["Al", 0.7234, 0.8713, 0.8963], ["O", 0.4957, 0.0291, 0.6545], ["O", 0.714, 0.2981, 0.7063], ["Al", 0.9861, 0.0874, 0.7256], ["N", 0.4904, 0.3601, 0.8638], ["Al", 0.3697, 0.9022, 0.8389], ["O", 0.1551, 0.1479, 0.738], ["Al", 0.0336, 0.3488, 0.6748], ["Al", 0.1808, 0.8446, 0.7286], ["Al", 0.471, 0.016, 0.7675], ["Al", 0.3115, 0.9938, 0.6761], ["Al", 0.1658, 0.7116, 0.9324], ["O", 0.6733, 0.1634, 0.8613], ["O", 0.0372, 0.5157, 0.6541], ["Al", 0.7601, 0.3276, 0.744], ["N", 0.1945, 0.7514, 0.8531], ["Al", 0.3021, 0.5821, 0.7249], ["O", 0.8385, 0.8336, 0.9184], ["Al", 0.0077, 0.363, 0.896], ["Al", 0.8406, 0.6702, 0.7678], ["Al", 0.9933, 0.6864, 0.8333], ["Al", 0.2039, 0.6733, 0.6733], ["Al", 0.3891, 0.7497, 0.7801], ["O", 0.9728, 0.0042, 0.6528], ["N", 0.1697, 0.8541, 0.9595], ["O", 0.5363, 0.8877, 0.8448], ["O", 0.6748, 0.005, 0.9117], ["Al", 0.307, 0.1808, 0.8669], ["O", 0.6408, 0.317, 0.6555], ["O", 0.4049, 0.2854, 0.7689], ["O", 0.8828, 0.0718, 0.7597], ["N", 0.8854, 0.2181, 0.8177], ["Al", 0.535, 0.3436, 0.9388], ["O", 0.7506, 0.4764, 0.7627], ["Al", 0.3185, 0.0269, 0.9295], ["N", 0.836, 0.191, 0.6543], ["O", 0.3642, 0.4179, 0.9164], ["Al", 0.8901, 0.3989, 0.8327], ["O", 0.7375, 0.8984, 0.8094], ["O", 0.1601, 0.3375, 0.9624], ["O", 0.6063, 0.1999, 0.7657], ["O", 0.5189, 0.0026, 0.9643], ["O", 0.3778, 0.8948, 0.7989], ["O", 0.5793, 0.6916, 0.907], ["O", 0.9648, 0.2019, 0.7014], ["O", 0.6589, 0.6747, 0.848], ["Al", 0.3216, 0.1644, 0.738], ["Al", 0.5786, 0.3462, 0.6919], ["Al", 0.5102, 0.677, 0.667], ["O", 0.164, 0.3374, 0.7956], ["Al", 0.6668, 0.167, 0.9009], ["N", 0.4879, 0.6939, 0.7066], ["O", 0.4198, 0.179, 0.7039], ["O", 0.5463, 0.4818, 0.8028], ["O", 0.158, 0.5134, 0.6996], ["O", 0.1712, 0.5379, 0.9111], ["Al", 0.841, 0.5338, 0.897], ["Al", 0.2161, 0.5981, 0.8678], ["Al", 0.5155, 0.7108, 0.8364], ["O", 0.513, 0.1797, 0.9156], ["O", 0.9392, 0.3719, 0.7576], ["O", 0.3944, 0.5177, 0.7495], ["O", 0.9961, 0.5003, 0.9641], ["O", 0.9991, 0.8404, 0.8536], ["N", 0.8395, 0.1718, 0.9624], ["N", 0.5424, 0.8904, 0.7565], ["Al", 0.57, 0.6116, 0.7299], ["O", 0.6087, 0.4951, 0.7117], ["O", 0.5374, 0.5078, 0.9629], ["Al", 0.1321, 0.8437, 0.8835], ["O", 0.8342, 0.6905, 0.9641], ["Al", 0.8242, 0.0329, 0.6772], ["Al", 0.6713, 0.1669, 0.6742], ["Al", 0.8386, 0.8331, 0.8355], ["O", 0.5067, 0.5227, 0.6528], ["O", 0.3712, 0.1864, 0.9602], ["O", 0.121, 0.9127, 0.6988]]}, "structure_after_r2scan": {"lattice_angstrom": [[9.228, 5.328, 0.0], [-9.228, 5.328, 0.0], [0.0, 0.0, 44.49]], "sites_fractional": [["Si", 0.0025, 0.5001, 0.6166], ["Si", 0.1701, 0.8314, 0.6147], ["Si", 0.9966, 0.003, 0.6158], ["Si", 0.1653, 0.3332, 0.616], ["Si", 0.3341, 0.6661, 0.6134], ["Si", 0.3224, 0.1562, 0.6169], ["Si", 0.4991, 0.5005, 0.6158], ["Si", 0.6682, 0.8366, 0.6151], ["Si", 0.4968, 0.0035, 0.6164], ["Si", 0.6586, 0.331, 0.6179], ["Si", 0.8377, 0.6732, 0.6191], ["Si", 0.8322, 0.172, 0.6158], ["C", 0.1659, 0.6644, 0.6009], ["C", 0.3324, 0.9981, 0.6007], ["C", 0.1637, 0.1665, 0.6019], ["C", 0.3331, 0.4994, 0.6011], ["C", 0.5004, 0.8367, 0.602], ["C", 0.4938, 0.33, 0.6034], ["C", 0.6694, 0.6686, 0.6025], ["C", 0.8315, 0.0032, 0.6015], ["C", 0.6637, 0.1688, 0.6022], ["C", 0.8314, 0.5005, 0.6053], ["C", 0.0026, 0.8362, 0.6028], ["C", 0.9993, 0.335, 0.6013], ["Si", 0.1663, 0.6658, 0.5589], ["Si", 0.3334, 0.9997, 0.5591], ["Si", 0.1661, 0.1665, 0.5596], ["Si", 0.333, 0.4993, 0.5591], ["Si", 0.5003, 0.8345, 0.5593], ["Si", 0.4986, 0.3323, 0.5602], ["Si", 0.6678, 0.6671, 0.5599], ["Si", 0.833, 0.0007, 0.5593], ["Si", 0.6658, 0.1671, 0.5597], ["Si", 0.8326, 0.4999, 0.5607], ["Si", 0.0005, 0.834, 0.5599], ["Si", 0.9998, 0.3337, 0.5594], ["C", 0.1667, 0.5, 0.5453], ["C", 0.3333, 0.8333, 0.5453], ["C", 0.1667, 1.0, 0.5453], ["C", 0.3333, 0.3333, 0.5453], ["C", 0.5, 0.6667, 0.5453], ["C", 0.5, 0.1667, 0.5453], ["C", 0.6667, 0.5, 0.5453], ["C", 0.8333, 0.8333, 0.5453], ["C", 0.6667, 1.0, 0.5453], ["C", 0.8333, 0.3333, 0.5453], ["C", 0.0, 0.6667, 0.5453], ["C", 0.0, 0.1667, 0.5453], ["Si", 0.1667, 0.5, 0.5028], ["Si", 0.3333, 0.8333, 0.5028], ["Si", 0.1667, 1.0, 0.5028], ["Si", 0.3333, 0.3333, 0.5028], ["Si", 0.5, 0.6667, 0.5028], ["Si", 0.5, 0.1667, 0.5028], ["Si", 0.6667, 0.5, 0.5028], ["Si", 0.8333, 0.8333, 0.5028], ["Si", 0.6667, 1.0, 0.5028], ["Si", 0.8333, 0.3333, 0.5028], ["Si", 0.0, 0.6667, 0.5028], ["Si", 0.0, 0.1667, 0.5028], ["C", 0.1667, 0.6667, 0.4886], ["C", 0.3333, 0.0, 0.4886], ["C", 0.1667, 0.1667, 0.4886], ["C", 0.3333, 0.5, 0.4886], ["C", 0.5, 0.8333, 0.4886], ["C", 0.5, 0.3333, 0.4886], ["C", 0.6667, 0.6667, 0.4886], ["C", 0.8333, 0.0, 0.4886], ["C", 0.6667, 0.1667, 0.4886], ["C", 0.8333, 0.5, 0.4886], ["C", 0.0, 0.8333, 0.4886], ["C", 0.0, 0.3333, 0.4886], ["Si", 0.1667, 0.6667, 0.4462], ["Si", 0.3333, 0.0, 0.4462], ["Si", 0.1667, 0.1667, 0.4462], ["Si", 0.3333, 0.5, 0.4462], ["Si", 0.5, 0.8333, 0.4462], ["Si", 0.5, 0.3333, 0.4462], ["Si", 0.6667, 0.6667, 0.4462], ["Si", 0.8333, 0.0, 0.4462], ["Si", 0.6667, 0.1667, 0.4462], ["Si", 0.8333, 0.5, 0.4462], ["Si", 0.0, 0.8333, 0.4462], ["Si", 0.0, 0.3333, 0.4462], ["C", 1.0, 0.5, 0.4322], ["C", 0.1667, 0.8333, 0.4322], ["C", 0.0, 0.0, 0.4322], ["C", 0.1667, 0.3333, 0.4322], ["C", 0.3333, 0.6667, 0.4322], ["C", 0.3333, 0.1667, 0.4322], ["C", 0.5, 0.5, 0.4322], ["C", 0.6667, 0.8333, 0.4322], ["C", 0.5, 1.0, 0.4322], ["C", 0.6667, 0.3333, 0.4322], ["C", 0.8333, 0.6667, 0.4322], ["C", 0.8333, 0.1667, 0.4322], ["Si", 1.0, 0.5, 0.3896], ["Si", 0.1667, 0.8333, 0.3896], ["Si", 0.0, 0.0, 0.3896], ["Si", 0.1667, 0.3333, 0.3896], ["Si", 0.3333, 0.6667, 0.3896], ["Si", 0.3333, 0.1667, 0.3896], ["Si", 0.5, 0.5, 0.3896], ["Si", 0.6667, 0.8333, 0.3896], ["Si", 0.5, 1.0, 0.3896], ["Si", 0.6667, 0.3333, 0.3896], ["Si", 0.8333, 0.6667, 0.3896], ["Si", 0.8333, 0.1667, 0.3896], ["C", 0.1667, 0.6667, 0.3754], ["C", 0.3333, 0.0, 0.3754], ["C", 0.1667, 0.1667, 0.3754], ["C", 0.3333, 0.5, 0.3754], ["C", 0.5, 0.8333, 0.3754], ["C", 0.5, 0.3333, 0.3754], ["C", 0.6667, 0.6667, 0.3754], ["C", 0.8333, 0.0, 0.3754], ["C", 0.6667, 0.1667, 0.3754], ["C", 0.8333, 0.5, 0.3754], ["C", 0.0, 0.8333, 0.3754], ["C", 0.0, 0.3333, 0.3754], ["H", 0.1667, 0.6667, 0.3514], ["H", 0.3333, 0.0, 0.3514], ["H", 0.1667, 0.1667, 0.3514], ["H", 0.3333, 0.5, 0.3514], ["H", 0.5, 0.8333, 0.3514], ["H", 0.5, 0.3333, 0.3514], ["H", 0.6667, 0.6667, 0.3514], ["H", 0.8333, 0.0, 0.3514], ["H", 0.6667, 0.1667, 0.3514], ["H", 0.8333, 0.5, 0.3514], ["H", 0.0, 0.8333, 0.3514], ["H", 0.0, 0.3333, 0.3514], ["Si", 0.0019, 0.5022, 0.0007], ["Si", 0.1675, 0.837, 0.9975], ["Si", 0.002, 0.9975, 0.9986], ["Si", 0.1673, 0.3327, 0.0005], ["Si", 0.3308, 0.6626, 0.9979], ["Si", 0.3376, 0.1673, 0.9977], ["Si", 0.5072, 0.5003, 0.9998], ["Si", 0.6662, 0.8295, 0.0014], ["Si", 0.4999, 0.9982, 0.0006], ["Si", 0.6671, 0.3327, 0.0018], ["Si", 0.8347, 0.6692, 0.0008], ["Si", 0.8348, 0.1649, 0.0017], ["C", 0.1688, 0.6689, 0.0128], ["C", 0.3344, 0.0012, 0.0131], ["C", 0.1701, 0.1673, 0.013], ["C", 0.3366, 0.4993, 0.0125], ["C", 0.4973, 0.8292, 0.0138], ["C", 0.5005, 0.3323, 0.0139], ["C", 0.6675, 0.6657, 0.015], ["C", 0.834, 0.9979, 0.0145], ["C", 0.6675, 0.1661, 0.0148], ["C", 0.8341, 0.5009, 0.0143], ["C", 0.0019, 0.8331, 0.0142], ["C", 0.0021, 0.3343, 0.0145], ["Si", 0.1673, 0.6677, 0.0559], ["Si", 0.333, 0.0003, 0.056], ["Si", 0.1676, 0.1666, 0.056], ["Si", 0.3341, 0.5, 0.0561], ["Si", 0.4987, 0.832, 0.0564], ["Si", 0.4994, 0.3326, 0.0566], ["Si", 0.6668, 0.6666, 0.057], ["Si", 0.8336, 0.9994, 0.0567], ["Si", 0.6666, 0.1664, 0.057], ["Si", 0.8337, 0.5006, 0.0568], ["Si", 0.0005, 0.8335, 0.0563], ["Si", 0.0003, 0.3333, 0.0569], ["C", 0.1667, 0.5, 0.0706], ["C", 0.3333, 0.8333, 0.0706], ["C", 0.1667, 1.0, 0.0706], ["C", 0.3333, 0.3333, 0.0706], ["C", 0.5, 0.6667, 0.0706], ["C", 0.5, 0.1667, 0.0706], ["C", 0.6667, 0.5, 0.0706], ["C", 0.8333, 0.8333, 0.0706], ["C", 0.6667, 1.0, 0.0706], ["C", 0.8333, 0.3333, 0.0706], ["C", 0.0, 0.6667, 0.0706], ["C", 0.0, 0.1667, 0.0706], ["Si", 0.1667, 0.5, 0.1132], ["Si", 0.3333, 0.8333, 0.1132], ["Si", 0.1667, 1.0, 0.1132], ["Si", 0.3333, 0.3333, 0.1132], ["Si", 0.5, 0.6667, 0.1132], ["Si", 0.5, 0.1667, 0.1132], ["Si", 0.6667, 0.5, 0.1132], ["Si", 0.8333, 0.8333, 0.1132], ["Si", 0.6667, 1.0, 0.1132], ["Si", 0.8333, 0.3333, 0.1132], ["Si", 0.0, 0.6667, 0.1132], ["Si", 0.0, 0.1667, 0.1132], ["C", 0.1667, 0.6667, 0.1274], ["C", 0.3333, 0.0, 0.1274], ["C", 0.1667, 0.1667, 0.1274], ["C", 0.3333, 0.5, 0.1274], ["C", 0.5, 0.8333, 0.1274], ["C", 0.5, 0.3333, 0.1274], ["C", 0.6667, 0.6667, 0.1274], ["C", 0.8333, 0.0, 0.1274], ["C", 0.6667, 0.1667, 0.1274], ["C", 0.8333, 0.5, 0.1274], ["C", 0.0, 0.8333, 0.1274], ["C", 0.0, 0.3333, 0.1274], ["Si", 0.1667, 0.6667, 0.1698], ["Si", 0.3333, 0.0, 0.1698], ["Si", 0.1667, 0.1667, 0.1698], ["Si", 0.3333, 0.5, 0.1698], ["Si", 0.5, 0.8333, 0.1698], ["Si", 0.5, 0.3333, 0.1698], ["Si", 0.6667, 0.6667, 0.1698], ["Si", 0.8333, 0.0, 0.1698], ["Si", 0.6667, 0.1667, 0.1698], ["Si", 0.8333, 0.5, 0.1698], ["Si", 0.0, 0.8333, 0.1698], ["Si", 0.0, 0.3333, 0.1698], ["C", 1.0, 0.5, 0.1838], ["C", 0.1667, 0.8333, 0.1838], ["C", 0.0, 0.0, 0.1838], ["C", 0.1667, 0.3333, 0.1838], ["C", 0.3333, 0.6667, 0.1838], ["C", 0.3333, 0.1667, 0.1838], ["C", 0.5, 0.5, 0.1838], ["C", 0.6667, 0.8333, 0.1838], ["C", 0.5, 1.0, 0.1838], ["C", 0.6667, 0.3333, 0.1838], ["C", 0.8333, 0.6667, 0.1838], ["C", 0.8333, 0.1667, 0.1838], ["Si", 1.0, 0.5, 0.2264], ["Si", 0.1667, 0.8333, 0.2264], ["Si", 0.0, 0.0, 0.2264], ["Si", 0.1667, 0.3333, 0.2264], ["Si", 0.3333, 0.6667, 0.2264], ["Si", 0.3333, 0.1667, 0.2264], ["Si", 0.5, 0.5, 0.2264], ["Si", 0.6667, 0.8333, 0.2264], ["Si", 0.5, 1.0, 0.2264], ["Si", 0.6667, 0.3333, 0.2264], ["Si", 0.8333, 0.6667, 0.2264], ["Si", 0.8333, 0.1667, 0.2264], ["C", 0.1667, 0.6667, 0.2406], ["C", 0.3333, 0.0, 0.2406], ["C", 0.1667, 0.1667, 0.2406], ["C", 0.3333, 0.5, 0.2406], ["C", 0.5, 0.8333, 0.2406], ["C", 0.5, 0.3333, 0.2406], ["C", 0.6667, 0.6667, 0.2406], ["C", 0.8333, 0.0, 0.2406], ["C", 0.6667, 0.1667, 0.2406], ["C", 0.8333, 0.5, 0.2406], ["C", 0.0, 0.8333, 0.2406], ["C", 0.0, 0.3333, 0.2406], ["H", 0.1667, 0.6667, 0.2646], ["H", 0.3333, 0.0, 0.2646], ["H", 0.1667, 0.1667, 0.2646], ["H", 0.3333, 0.5, 0.2646], ["H", 0.5, 0.8333, 0.2646], ["H", 0.5, 0.3333, 0.2646], ["H", 0.6667, 0.6667, 0.2646], ["H", 0.8333, 0.0, 0.2646], ["H", 0.6667, 0.1667, 0.2646], ["H", 0.8333, 0.5, 0.2646], ["H", 0.0, 0.8333, 0.2646], ["H", 0.0, 0.3333, 0.2646], ["N", 0.9954, 0.6846, 0.9117], ["O", 0.0069, 0.6863, 0.7506], ["Al", 0.0031, 0.1558, 0.9469], ["N", 0.0477, 0.4015, 0.8572], ["Al", 0.9537, 0.8558, 0.6776], ["Al", 0.5469, 0.2141, 0.8494], ["Al", 0.9804, 0.8262, 0.9406], ["Al", 0.4976, 0.8592, 0.7135], ["O", 0.4019, 0.614, 0.8036], ["Al", 0.9564, 0.2236, 0.7796], ["O", 0.346, 0.669, 0.651], ["N", 0.007, 0.0004, 0.9608], ["O", 0.1916, 0.8166, 0.6514], ["Al", 0.5714, 0.3326, 0.7828], ["O", 0.2211, 0.6199, 0.7578], ["O", 0.7107, 0.7187, 0.7547], ["Al", 0.3587, 0.4141, 0.7848], ["N", 0.8275, 0.3351, 0.9091], ["N", 0.8224, 0.5052, 0.8543], ["O", 0.2924, 0.1121, 0.6518], ["O", 0.6732, 0.3333, 0.964], ["N", 0.8305, 0.9571, 0.864], ["Al", 0.8344, 0.3375, 0.9497], ["Al", 0.2754, 0.4812, 0.9372], ["Al", 0.0713, 0.2741, 0.8329], ["Al", 0.7095, 0.8833, 0.7691], ["O", 0.3711, 0.5704, 0.8637], ["Al", 0.6623, 0.9849, 0.9507], ["O", 0.659, 0.8258, 0.964], ["O", 0.6625, 0.8356, 0.6528], ["O", 0.6531, 0.0053, 0.6971], ["O", 0.3087, 0.6358, 0.9605], ["O", 0.1575, 0.332, 0.6519], ["Al", 0.7334, 0.0221, 0.8376], ["O", 0.2959, 0.9768, 0.7515], ["O", 0.1405, 0.175, 0.8527], ["O", 0.8614, 0.9122, 0.7036], ["O", 0.6433, 0.3108, 0.8177], ["O", 0.6633, 0.4917, 0.9158], ["Al", 0.6377, 0.4796, 0.8369], ["O", 0.8682, 0.7091, 0.8056], ["O", 0.9881, 0.5329, 0.8062], ["N", 0.306, 0.8173, 0.7031], ["O", 0.01, 0.1893, 0.9077], ["O", 0.2864, 0.8501, 0.9093], ["Al", 0.0199, 0.0514, 0.8821], ["N", 0.1766, 0.0235, 0.8969], ["Al", 0.679, 0.6544, 0.9373], ["Al", 0.4743, 0.5015, 0.8865], ["Al", 0.0347, 0.5456, 0.768], ["O", 0.8594, 0.6987, 0.6556], ["O", 0.3732, 0.0573, 0.847], ["Al", 0.7138, 0.8578, 0.8965], ["O", 0.4926, 0.0221, 0.654], ["O", 0.7017, 0.28, 0.7064], ["Al", 0.975, 0.0713, 0.7255], ["N", 0.4783, 0.3409, 0.8632], ["Al", 0.3582, 0.8819, 0.839], ["O", 0.1426, 0.1285, 0.7384], ["Al", 0.0271, 0.3371, 0.6747], ["Al", 0.1704, 0.8277, 0.7283], ["Al", 0.4583, 0.9967, 0.7678], ["Al", 0.3059, 0.9846, 0.6761], ["Al", 0.1565, 0.6985, 0.9329], ["O", 0.6615, 0.1462, 0.8612], ["O", 0.0335, 0.5087, 0.6536], ["Al", 0.749, 0.3087, 0.7441], ["N", 0.1828, 0.7305, 0.853], ["Al", 0.2924, 0.5637, 0.7249], ["O", 0.8307, 0.8209, 0.9182], ["Al", 0.9984, 0.346, 0.896], ["Al", 0.8292, 0.6509, 0.7676], ["Al", 0.9821, 0.6661, 0.8333], ["Al", 0.1986, 0.6643, 0.673], ["Al", 0.3781, 0.7306, 0.7803], ["O", 0.9678, 0.9946, 0.6527], ["N", 0.1641, 0.8457, 0.959], ["O", 0.5254, 0.8676, 0.8442], ["O", 0.6668, 0.9927, 0.9116], ["Al", 0.2956, 0.1624, 0.867], ["O", 0.6356, 0.308, 0.6555], ["O", 0.3928, 0.2663, 0.7688], ["O", 0.8702, 0.0547, 0.7594], ["N", 0.8745, 0.1997, 0.8176], ["Al", 0.5243, 0.3326, 0.9384], ["O", 0.7391, 0.4572, 0.7625], ["Al", 0.3087, 0.0115, 0.9294], ["N", 0.8313, 0.1814, 0.6542], ["O", 0.3598, 0.4022, 0.9167], ["Al", 0.8795, 0.3788, 0.833], ["O", 0.73, 0.8809, 0.8092], ["O", 0.1547, 0.3291, 0.9621], ["O", 0.5941, 0.1805, 0.7654], ["O", 0.5139, 0.995, 0.964], ["O", 0.3652, 0.875, 0.7991], ["O", 0.5707, 0.678, 0.907], ["O", 0.9595, 0.1888, 0.7011], ["O", 0.6467, 0.6534, 0.8478], ["Al", 0.3087, 0.1444, 0.7382], ["Al", 0.5675, 0.328, 0.6919], ["Al", 0.5056, 0.6698, 0.667], ["O", 0.1522, 0.3177, 0.7953], ["Al", 0.6567, 0.1531, 0.9007], ["N", 0.4782, 0.6789, 0.7066], ["O", 0.4081, 0.1598, 0.704], ["O", 0.5364, 0.4644, 0.8023], ["O", 0.1502, 0.5013, 0.6994], ["O", 0.1634, 0.5204, 0.9108], ["Al", 0.8315, 0.5187, 0.8966], ["Al", 0.2066, 0.5784, 0.8681], ["Al", 0.5035, 0.6895, 0.8365], ["O", 0.5029, 0.1657, 0.9153], ["O", 0.9286, 0.3537, 0.7575], ["O", 0.3828, 0.498, 0.7491], ["O", 0.9905, 0.4928, 0.9636], ["O", 0.9888, 0.8205, 0.8534], ["N", 0.8343, 0.1641, 0.962], ["N", 0.5315, 0.8726, 0.7566], ["Al", 0.5593, 0.5941, 0.7296], ["O", 0.5953, 0.4765, 0.7114], ["O", 0.5332, 0.5016, 0.9628], ["Al", 0.1233, 0.8255, 0.8833], ["O", 0.8288, 0.6815, 0.9639], ["Al", 0.8178, 0.021, 0.6767], ["Al", 0.6655, 0.1545, 0.6741], ["Al", 0.8274, 0.8126, 0.8355], ["O", 0.5032, 0.5181, 0.6522], ["O", 0.3656, 0.1786, 0.9601], ["O", 0.11, 0.8968, 0.6989]]}, "definitions": "The barrier for holes is the channel's valence edge less the insulator's, and that for electrons is the insulator's conduction edge less the channel's. By our own rule, the glass's valence edge passes over one filled level for every 20 anions, which in oxides usually puts it 0.2 to 0.7 eV under the highest, and with nitrogen can put it further. Its conduction edge passes over up to as many empty levels that are spread over fewer than ten atoms.", "run_times": ["r²SCAN and HSE06 on the channel's crystal (8 atoms): 8 s on 16 vCPUs (Intel Xeon).", "melt, quench and vibrations of the glass with PET-MAD, 6 runs (130 atoms): 1,934 to 3,005 s each on 4 vCPUs (AMD EPYC).", "r²SCAN relaxation of the glass in the DFT code, 6 runs (130 atoms): 76 to 394 s each on 16 vCPUs (AMD EPYC, Intel Xeon).", "levels of the glass in the DFT code, once with HSE06 and twice with dielectric-dependent PBE0, 6 runs (130 atoms): 138 to 437 s each on 16 vCPUs (AMD EPYC, Intel Xeon).", "melt and quench of the insulator on the channel with PET-MAD, 10 runs (297 atoms): 1,316 to 2,734 s each on 16 vCPUs (AMD EPYC).", "r²SCAN relaxation of the stack in the DFT code, 10 runs (393 atoms): 137 to 563 s each on 16 vCPUs (AMD EPYC, Intel Xeon)."]}